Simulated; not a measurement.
{"formula": "Rb3Y(BO3)2", "space_group": "P-3m1", "property": "electric field gradients and quadrupole couplings", "method": {"name": "r²SCAN", "program": "dft", "known_error": "In our tests on 74 crystals, 83 quadrupole couplings of various elements lay typically 10% from the measured ones, and within 25% four times in five, though small ones can be far off."}, "notes": ["The gradients are for atoms at rest. Vzz is the tensor's principal value of largest size. A coupling is the size of eQVzz/h, for the isotope's tabulated quadrupole moment Q (Stone, IAEA, INDC(NDS)-0833, 2021). A site's number counts its element's sites in the structure's order.", "The remaining notes are on the crystal's structure and ground state.", "The gap in r²SCAN is typically 20 to 30% too narrow, by our tests."], "structure": {"cell": {"a": 5.609, "c": 7.076}, "sites": [["Rb", "1a", 0, 0, 0], ["Rb", "2d", "1/3", "2/3", 0.2446], ["Y", "1b", 0, 0, 0.5], ["B", "2d", "1/3", "2/3", 0.6885], ["O", "6i", 0.1905, 0.8095, 0.6888]], "relaxed_in": "r²SCAN", "starting_structure": "a calculated one from the Alexandria database"}, "values": {"sites": {"Rb1": {"Vzz_1e21_V_per_m2": -9.67, "asymmetry": 0.0, "isotope": "87Rb", "quadrupole_coupling_size_MHz": 31.2, "highest_NQR_line_MHz": 15.6}, "Rb2": {"Vzz_1e21_V_per_m2": 13.7, "asymmetry": 0.0, "isotope": "87Rb", "quadrupole_coupling_size_MHz": 44.2, "highest_NQR_line_MHz": 22.1}, "Y": {"Vzz_1e21_V_per_m2": 2.7, "asymmetry": 0.0}, "B": {"Vzz_1e21_V_per_m2": 2.66, "asymmetry": 0.0, "Vzz_axis": "along c", "isotope": "11B", "quadrupole_coupling_size_MHz": 2.61, "highest_NQR_line_MHz": 1.31}, "O": {"Vzz_1e21_V_per_m2": -6.84, "asymmetry": 0.62, "isotope": "17O", "quadrupole_coupling_size_MHz": 4.23, "highest_NQR_line_MHz": 1.19}}}, "ground_state": {"method": "r²SCAN", "program": "dft", "energy_above_hull_meV_per_atom": 0, "magnetic_order": "none"}, "notes_on_the_results": {"notes": ["By Löwdin's projections, B's p orbital along the axis of Vzz holds 0.59 electrons, and the two across it 0.65 each on average. These counts move charge from anions to cations, so they compare only between sites with like neighbours, and to about 0.03 electron. In our tests an imbalance of under 0.2 electron followed the gradient poorly."]}, "run_times": {"this_property": ["r²SCAN single point with electric field gradients (12 atoms, 243 k-points): 12 s on 4 vCPUs (Intel Xeon).", "r²SCAN single point (12 atoms, 243 k-points): 14 s on 4 vCPUs (Intel Xeon).", "Together these used 1.7 vCPU-minutes."]}}